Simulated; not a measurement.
{"series": "On surfaces of AlF₃, a metal atom takes 1 CH₃COO in exchange for the surface's halide", "what_changes": "the face or the site", "about": "These values are gathered from the members' own records, and the series may have further members that aren't given here. A pair of members is compared in the methods that have both. The methods disagree on it if two put it in opposite orders, each by more than any stated margin, and it's otherwise too close to tell if one is within that margin. Signs are counted likewise. A percentage is null where the mean size is within the margin. Agreement between methods doesn't show that they're right.", "quantities": [{"quantity": "the energy to take up the last ligand from its acid, in eV", "methods_and_checks": ["A model of a step in thermal atomic layer etching. Materials and reagents are varied systematically, so this pair needn't be a known or workable etch. Each value is the energy of its equation's right side less the left, so a large positive one is a very unfavourable step. What isn't in square brackets is a gas. Each gas is the one written molecule, though some would condense or form dimers, as those of Al and Ga do strongly. Plane-wave PAW DFT, with no zero-point terms. Learned potentials proposed the structures, r²SCAN+rVV10 converged them, and any other method is a single point on those. RPBE has no dispersion term, so can put a state that dispersion binds, as it does a large adsorbed molecule, far too high. This sort missed our check against the temperatures at which chlorosilanes and TiCl₄ begin to etch fluoride powders, which tests only an order. Over 17 cases, the energy of an atom's whole removal from one flat face in r²SCAN+rVV10 put 28 of 38 like pairs (74%) in the measured order, where the mark was 75% and chance gives 50%. Those cases rest on seven slabs, and no other ligand or sort of surface was tested. With two or more ligands on the atom, one search alone can miss a far lower form. "], "members": [{"member": "α-AlF₃(01-12) at its fivefold site", "note": "[surface] + CH₃COOH → [Al with 1 CH₃COO] + HF.", "r²SCAN+rVV10": -1.27, "HSE06-D3(BJ)": -1.21, "rev-vdW-DF2": -1.12, "RPBE": -0.57, "ωB97M-V": -1.28}, {"member": "α-AlF₃(01-12) at its sixfold site", "note": "[surface] + CH₃COOH → [Al with 1 CH₃COO] + HF.", "r²SCAN+rVV10": -1.26, "HSE06-D3(BJ)": -1.21, "rev-vdW-DF2": -1.12, "RPBE": -0.57, "ωB97M-V": -1.28}, {"member": "α-AlF₃(01-12) with one added AlF₃ unit", "note": "[surface] + CH₃COOH → [Al with 1 CH₃COO] + HF. With 1 CH₃COO, the Al atom has moved 4.6 Å from its site. By a learned potential, the surface with 1 CH₃COO on its Al atom and 1 F fewer is metastable by about 0.4 eV.", "r²SCAN+rVV10": -0.78, "HSE06-D3(BJ)": -0.8, "rev-vdW-DF2": -0.78, "RPBE": -0.4, "ωB97M-V": -0.84}], "agreement": {"margin": 0.03, "all methods but RPBE": {"on_each_member's_sign": {"agree": 3, "disagree": 0}, "on_each_pair's_order": {"agree": 2, "disagree": 0, "too_close_to_tell": 1}}, "all methods": {"on_each_member's_sign": {"agree": 3, "disagree": 0}, "on_each_pair's_order": {"agree": 2, "disagree": 0, "too_close_to_tell": 1}}, "HSE06-D3(BJ) against r²SCAN+rVV10": {"on_each_member's_sign": {"agree": 3, "disagree": 0}, "on_each_pair's_order": {"agree": 2, "disagree": 0, "too_close_to_tell": 1}, "mean_difference": 0.03, "mean_absolute_difference_as_percent_of_the_mean_size": 3.9, "mean_absolute_difference_in_changes_between_members_as_percent_of_their_mean_size": 16.3}, "rev-vdW-DF2 against r²SCAN+rVV10": {"on_each_member's_sign": {"agree": 3, "disagree": 0}, "on_each_pair's_order": {"agree": 2, "disagree": 0, "too_close_to_tell": 1}, "mean_difference": 0.0967, "mean_absolute_difference_as_percent_of_the_mean_size": 8.8, "mean_absolute_difference_in_changes_between_members_as_percent_of_their_mean_size": 30.6}, "ωB97M-V against r²SCAN+rVV10": {"on_each_member's_sign": {"agree": 3, "disagree": 0}, "on_each_pair's_order": {"agree": 2, "disagree": 0, "too_close_to_tell": 1}, "mean_difference": -0.03, "mean_absolute_difference_as_percent_of_the_mean_size": 2.7, "mean_absolute_difference_in_changes_between_members_as_percent_of_their_mean_size": 10.2}, "RPBE against r²SCAN+rVV10": {"on_each_member's_sign": {"agree": 3, "disagree": 0}, "on_each_pair's_order": {"agree": 2, "disagree": 0, "too_close_to_tell": 1}, "mean_difference": 0.59, "mean_absolute_difference_as_percent_of_the_mean_size": 53.5, "mean_absolute_difference_in_changes_between_members_as_percent_of_their_mean_size": 65.3}}}, {"quantity": "the energy for the atom to leave with its ligands, in eV", "methods_and_checks": ["A model of a step in thermal atomic layer etching. Materials and reagents are varied systematically, so this pair needn't be a known or workable etch. Each value is the energy of its equation's right side less the left, so a large positive one is a very unfavourable step. What isn't in square brackets is a gas. Each gas is the one written molecule, though some would condense or form dimers, as those of Al and Ga do strongly. Plane-wave PAW DFT, with no zero-point terms. Learned potentials proposed the structures, r²SCAN+rVV10 converged them, and any other method is a single point on those. RPBE has no dispersion term, so can put a state that dispersion binds, as it does a large adsorbed molecule, far too high. This sort missed our check against the temperatures at which chlorosilanes and TiCl₄ begin to etch fluoride powders, which tests only an order. Over 17 cases, the energy of an atom's whole removal from one flat face in r²SCAN+rVV10 put 28 of 38 like pairs (74%) in the measured order, where the mark was 75% and chance gives 50%. Those cases rest on seven slabs, and no other ligand or sort of surface was tested. With two or more ligands on the atom, one search alone can miss a far lower form. "], "members": [{"member": "α-AlF₃(01-12) at its fivefold site", "note": "[Al with 1 CH₃COO] → [vacancy] + AlF₂(CH₃COO). In r²SCAN+rVV10 the vacancy can heal by 0.7 eV.", "r²SCAN+rVV10": 6.46, "HSE06-D3(BJ)": 5.95, "rev-vdW-DF2": 5.47, "RPBE": 3.5, "ωB97M-V": 6.27}, {"member": "α-AlF₃(01-12) at its sixfold site", "note": "[Al with 1 CH₃COO] → [vacancy] + AlF₂(CH₃COO). In r²SCAN+rVV10 the vacancy can heal by 0.8 eV.", "r²SCAN+rVV10": 6.52, "HSE06-D3(BJ)": 6.02, "rev-vdW-DF2": 5.53, "RPBE": 3.58, "ωB97M-V": 6.33}, {"member": "α-AlF₃(01-12) with one added AlF₃ unit", "note": "[Al with 1 CH₃COO] → [vacancy] + AlF₂(CH₃COO). With 1 CH₃COO, the Al atom has moved 4.6 Å from its site. By a learned potential, the surface with 1 CH₃COO on its Al atom and 1 F fewer is metastable by about 0.4 eV.", "r²SCAN+rVV10": 3.79, "HSE06-D3(BJ)": 3.49, "rev-vdW-DF2": 3.22, "RPBE": 1.9, "ωB97M-V": 3.68}], "agreement": {"margin": 0.03, "all methods but RPBE": {"on_each_member's_sign": {"agree": 3, "disagree": 0}, "on_each_pair's_order": {"agree": 3, "disagree": 0}}, "all methods": {"on_each_member's_sign": {"agree": 3, "disagree": 0}, "on_each_pair's_order": {"agree": 3, "disagree": 0}}, "HSE06-D3(BJ) against r²SCAN+rVV10": {"on_each_member's_sign": {"agree": 3, "disagree": 0}, "on_each_pair's_order": {"agree": 3, "disagree": 0}, "mean_difference": -0.437, "mean_absolute_difference_as_percent_of_the_mean_size": 7.8, "mean_absolute_difference_in_changes_between_members_as_percent_of_their_mean_size": 7.7}, "rev-vdW-DF2 against r²SCAN+rVV10": {"on_each_member's_sign": {"agree": 3, "disagree": 0}, "on_each_pair's_order": {"agree": 3, "disagree": 0}, "mean_difference": -0.85, "mean_absolute_difference_as_percent_of_the_mean_size": 15.2, "mean_absolute_difference_in_changes_between_members_as_percent_of_their_mean_size": 15.4}, "ωB97M-V against r²SCAN+rVV10": {"on_each_member's_sign": {"agree": 3, "disagree": 0}, "on_each_pair's_order": {"agree": 3, "disagree": 0}, "mean_difference": -0.163, "mean_absolute_difference_as_percent_of_the_mean_size": 2.9, "mean_absolute_difference_in_changes_between_members_as_percent_of_their_mean_size": 2.9}, "RPBE against r²SCAN+rVV10": {"on_each_member's_sign": {"agree": 3, "disagree": 0}, "on_each_pair's_order": {"agree": 3, "disagree": 0}, "mean_difference": -2.6, "mean_absolute_difference_as_percent_of_the_mean_size": 46.5, "mean_absolute_difference_in_changes_between_members_as_percent_of_their_mean_size": 39.2}}}, {"quantity": "the energy of the whole removal from this site, in eV", "methods_and_checks": ["A model of a step in thermal atomic layer etching. Materials and reagents are varied systematically, so this pair needn't be a known or workable etch. Each value is the energy of its equation's right side less the left, so a large positive one is a very unfavourable step. What isn't in square brackets is a gas. Each gas is the one written molecule, though some would condense or form dimers, as those of Al and Ga do strongly. Plane-wave PAW DFT, with no zero-point terms. Learned potentials proposed the structures, r²SCAN+rVV10 converged them, and any other method is a single point on those. RPBE has no dispersion term, so can put a state that dispersion binds, as it does a large adsorbed molecule, far too high. This sort missed our check against the temperatures at which chlorosilanes and TiCl₄ begin to etch fluoride powders, which tests only an order. Over 17 cases, the energy of an atom's whole removal from one flat face in r²SCAN+rVV10 put 28 of 38 like pairs (74%) in the measured order, where the mark was 75% and chance gives 50%. Those cases rest on seven slabs, and no other ligand or sort of surface was tested. With two or more ligands on the atom, one search alone can miss a far lower form. "], "members": [{"member": "α-AlF₃(01-12) at its fivefold site", "note": "[surface] + CH₃COOH → [vacancy] + AlF₂(CH₃COO) + HF. In r²SCAN+rVV10 the vacancy can heal by 0.7 eV.", "r²SCAN+rVV10": 5.19, "HSE06-D3(BJ)": 4.73, "rev-vdW-DF2": 4.35, "RPBE": 2.93, "ωB97M-V": 4.98}, {"member": "α-AlF₃(01-12) at its sixfold site", "note": "[surface] + CH₃COOH → [vacancy] + AlF₂(CH₃COO) + HF. In r²SCAN+rVV10 the vacancy can heal by 0.8 eV.", "r²SCAN+rVV10": 5.26, "HSE06-D3(BJ)": 4.8, "rev-vdW-DF2": 4.41, "RPBE": 3.01, "ωB97M-V": 5.04}, {"member": "α-AlF₃(01-12) with one added AlF₃ unit", "note": "[surface] + CH₃COOH → [vacancy] + AlF₂(CH₃COO) + HF.", "r²SCAN+rVV10": 3.01, "HSE06-D3(BJ)": 2.69, "rev-vdW-DF2": 2.44, "RPBE": 1.51, "ωB97M-V": 2.84}], "agreement": {"margin": 0.03, "all methods but RPBE": {"on_each_member's_sign": {"agree": 3, "disagree": 0}, "on_each_pair's_order": {"agree": 3, "disagree": 0}}, "all methods": {"on_each_member's_sign": {"agree": 3, "disagree": 0}, "on_each_pair's_order": {"agree": 3, "disagree": 0}}, "HSE06-D3(BJ) against r²SCAN+rVV10": {"on_each_member's_sign": {"agree": 3, "disagree": 0}, "on_each_pair's_order": {"agree": 3, "disagree": 0}, "mean_difference": -0.413, "mean_absolute_difference_as_percent_of_the_mean_size": 9.2, "mean_absolute_difference_in_changes_between_members_as_percent_of_their_mean_size": 6.2}, "rev-vdW-DF2 against r²SCAN+rVV10": {"on_each_member's_sign": {"agree": 3, "disagree": 0}, "on_each_pair's_order": {"agree": 3, "disagree": 0}, "mean_difference": -0.753, "mean_absolute_difference_as_percent_of_the_mean_size": 16.8, "mean_absolute_difference_in_changes_between_members_as_percent_of_their_mean_size": 12.4}, "ωB97M-V against r²SCAN+rVV10": {"on_each_member's_sign": {"agree": 3, "disagree": 0}, "on_each_pair's_order": {"agree": 3, "disagree": 0}, "mean_difference": -0.2, "mean_absolute_difference_as_percent_of_the_mean_size": 4.5, "mean_absolute_difference_in_changes_between_members_as_percent_of_their_mean_size": 2.2}, "RPBE against r²SCAN+rVV10": {"on_each_member's_sign": {"agree": 3, "disagree": 0}, "on_each_pair's_order": {"agree": 3, "disagree": 0}, "mean_difference": -2.0, "mean_absolute_difference_as_percent_of_the_mean_size": 44.7, "mean_absolute_difference_in_changes_between_members_as_percent_of_their_mean_size": 33.8}}}]}